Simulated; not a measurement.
{"property": "binding of a point defect to a dislocation", "host": "Si", "host_structure": "diamond-cubic", "dislocation": "perfect screw dislocation", "burgers_vector": "1/2⟨110⟩, 3.85 Å long", "line": "⟨110⟩", "form": "glide set, reconstructed with a double period, which in r²SCAN lies 0.08 eV/Å above the lowest form found", "defect": "Re in place of Si", "series": ["Substitutes for Si, and its vacancy, at the perfect screw dislocation (glide set) in Si, by defect", "Re in place of Si at the dislocations of Si, by dislocation", "Substitutional Re at the perfect screw dislocation (glide set) in diamond-cubic elements, by host"], "definition": "The defect's energy in the perfect crystal less that at its best place found at the core, each over the same cell without it, so that a positive value means attraction. The defect is defined by the atoms added and removed, and may take any shape. The main value has the Fermi level at the middle of each method's own gap, and on each side the charge that HSE06 makes stable there, among those found. The cores' own bands keep their filling.", "cell": "A periodic cell of 576 atoms, 15.4 Å long along the line, has two straight dislocations of opposite sign. Each lies 19 Å from the nearest other, and the cell was strained to cancel its mean stress, except along the line. They were begun undissociated, and the cell is too small for widely split partials. One dislocation takes the defect.", "method": "Plane-wave PAW DFT in our DFT code, at 0 K, with no vibrations or spin–orbit coupling. Every run has a cutoff of 330 eV (the middle of its fade, and below the program's default for many elements) and Gaussian smearing of 0.01 eV. r²SCAN relaxed the structures, at its own lattice. The values in HSE06 and a dielectric-dependent r²SCAN hybrid (8.5% exact exchange, which is 1/ε∞ in r²SCAN) are single points on those. Each supercell's energy follows our DFT code's search for lower electronic states, magnetic ones included. The reference is a perfect supercell of 576 atoms with the same length along the line. Forces are under 0.02 eV/Å, at the k-point (¼, ¼, ¼). Charged cells have Kumagai and Oba's correction, with r²SCAN's static permittivity (a mean of 11.7), and the two cells are aligned by the potential at the atoms farthest from the cores. A charge counts only where our own test finds its carriers bound to the defect, and not spread through the cell or along a core. A carrier that only a hybrid's own relaxation would trap is missed.", "search": "At the core the learned potential PET-MAD made 63 relaxations, from unlike sites and from random leaps. At each charge of the main search another learned potential relaxed 43 starts. DFT relaxed 13 structures: the lowest of those and some sites picked for their strain or bonding, and at other charges its own lowest and some with a bond opened. The perfect crystal was searched likewise, with 6 in DFT.", "known_errors": "This kind of calculation missed its small check against measurements. In Si, r²SCAN binds neutral O 44% and neutral B 90% more strongly than measured, and neutral Au 53% more weakly, though measurements average over sites. A weaker check of sites, mostly against images of nitride alloys, passed with 9 of 10: in eight cases in GaN, AlN and diamond (four from one experiment) r²SCAN puts the solute on the observed side of the core, as its size alone would, and in GaN it picks the dislocation that gathers more Al, but not the one that gathers more Mg. Binding energies in other hosts, and the charge levels, are unchecked. In 15 repeats, a cell with 1.8 times the atoms changed r²SCAN's binding by 0.025 eV (3%) on average, and by up to 0.08 eV (20%) for a charged dopant in GaAs. In 5, a longer line changed it by 0.016 eV (1%) on average. In 29 random cases, two searches from different seeds, one twice as wide and neither with exchanges of atoms, gave main values within 0.05 eV in 25. For a vacancy and an interstitial in SiC they differed by 0.6 and 0.7 eV (19 and 66%). In 6 cases the energy at some charge differed by over 0.1 eV, so the other charges and the levels are less sure. On 67 bindings in 14 semiconductors, r²SCAN in VASP differed by 0.024 eV (2%) on average, and at most by 0.18 eV (43%), for Cu in InP. That leaves out five in which VASP ended in another spin state, and those in which it gave no value. In 58 tests of r²SCAN, PBEsol and RPBE on small cells, these settings gave forces within 0.5% of those at 600 eV with the default cores.", "charge": {"at_the_core": -1, "in_the_perfect_crystal": -1}, "binding_energy_eV": {"r²SCAN": 0.86, "HSE06": 1.11, "dielectric-dependent r²SCAN hybrid": 0.91}, "agreement": "All find attraction. They span 0.25 eV, or 26% of their mean size.", "by_charge": {"+1": {"r²SCAN at the core": "leaves holes in a band", "r²SCAN in the perfect crystal": "9 Si at 2.37–2.89 Å, 0.0 μB, and metastable, as freeing carriers to a band gains 1.17 eV"}, "0": {"r²SCAN at the core": "6 Si at 2.36–2.76 Å, 1.0 μB", "r²SCAN in the perfect crystal": "4 Si at 2.37 Å, 1.0 μB", "binding_eV": {"r²SCAN": 0.9, "HSE06": 1.08}}, "−1": {"r²SCAN at the core": "6 Si at 2.33–2.71 Å, 0.0 μB", "r²SCAN in the perfect crystal": "4 Si at 2.34 Å, 0.0 μB", "binding_eV": {"r²SCAN": 0.86, "HSE06": 1.11}}}, "charge_levels": {"about": "Transitions between the charges that count, in eV above the perfect crystal's valence edge, so with no shallow, hydrogen-like ones. HSE06 has only the charges that r²SCAN makes stable in or near its gap, at the core or in the crystal. The core's are given only within the window in which the clean core stays neutral, as judged by the clean array's bands and by opening a bond to trap two carriers.", "r²SCAN": {"crystal's_gap": 0.77, "in_the_perfect_crystal": {"0/−1": 0.21}, "window": [0.21, 0.57], "at_the_core": {"0/−1": 0.24}, "binding_eV_with_the_Fermi_level_at_the_window's_ends": [0.9, 0.86]}, "HSE06": {"crystal's_gap": 1.15, "in_the_perfect_crystal": {"0/−1": 0.48}, "window": [0.22, 0.95], "at_the_core": {"0/−1": 0.45}, "binding_eV_with_the_Fermi_level_at_the_window's_ends": [1.08, 1.11]}}, "by_place": {"about": "r²SCAN's binding at each unlike place that it relaxed, with the charge 0 there and in the perfect crystal.", "columns": ["x from the core's middle (Å)", "y", "the clean site's volume (% over the crystal's)", "nearest atoms", "binding (eV)"], "rows": [[0.7, -1.2, 4.7, "6 Si at 2.36–2.76 Å", 0.9], [-3.2, 0.1, -3.7, "7 Si at 2.28–2.80 Å", 0.66], [0.2, -0.6, 4.5, "5 Si at 2.32–2.69 Å, with 3 μB, for 1 in the crystal", 0.49], [2.8, 4.7, 1.9, "7 Si at 2.34–2.92 Å", 0.47], [0.6, 0.0, 4.7, "5 Si at 2.31–2.70 Å, with 3 μB, for 1 in the crystal", 0.45], [0.5, -2.1, 4.9, "5 Si at 2.40–2.66 Å", 0.35], [-9.4, -9.8, 0.1, "4 Si at 2.36–2.37 Å", 0.04, "between the dislocations"]]}, "structures_in_r²SCAN": {"about": "Of the main states. Atoms are given in Å from the guest, with z along the line, and at the core y normal to {111}. The crystal's nearest neighbours are 2.36 Å apart. A Löwdin charge depends on its basis, and suits only a comparison of the two places.", "clean_core": {"period_ang": 7.7, "in_7.70_ang_of_line": {"rings_of_3_4_5_or_7_atoms": {"5": 4, "7": 8}, "atoms_without_their_four_usual_neighbours": {}}, "shortest_and_longest_bonds_ang": {"Si–Si": [2.29, 2.52]}, "least_and_greatest_bond_angle_deg": [92, 126]}, "at_the_core": {"ang_from_the_core's_middle": 1.4, "clean_site's_Voronoi_volume_percent_over_the_crystal's": 4.7, "clean_site's_neighbours": {"Si": 4}, "electron's_potential_energy_at_the_clean_site_over_the_far_atoms'_eV": -0.16, "nearest_atoms": "6 Si at 2.33–2.71 Å", "ang_off_its_site": 2.13, "host_atoms_that_moved_over_0.3_bonds": 1, "Lowdin_charge_e": 0.04, "moment_added_to_the_cell_muB": 0.0, "charge_correction_eV": 0.06, "atoms": ["Re 0.00 0.00 0.00", "Si -1.32 1.65 -0.98", "Si 1.92 1.32 -0.63", "Si 1.34 -2.02 0.26", "Si -0.30 -0.82 -2.31", "Si 0.06 -1.33 2.20", "Si -1.27 1.60 1.78", "Si -2.12 -2.18 1.46", "Si 0.23 0.76 3.36", "Si -3.34 -1.41 -0.58", "Si 3.44 0.81 1.04", "Si -3.53 0.91 -1.07", "Si 3.56 -1.53 0.70", "Si -2.30 -2.11 -2.52", "Si 2.37 1.60 3.03"]}, "in_the_perfect_crystal": {"nearest_atoms": "4 Si at 2.34 Å", "ang_off_its_site": 0.0, "host_atoms_that_moved_over_0.3_bonds": 0, "Lowdin_charge_e": 0.06, "moment_added_to_the_cell_muB": 0.0, "charge_correction_eV": 0.07, "atoms": ["Re 0.00 0.00 0.00", "Si 1.10 -0.78 1.91", "Si 1.10 -0.78 -1.91", "Si -2.21 -0.78 0.00", "Si 0.00 2.34 0.00", "Si 0.00 0.00 3.85", "Si 0.00 0.00 -3.85", "Si -2.23 -3.14 0.00", "Si 1.11 -3.14 -1.93", "Si 3.33 0.00 -1.93", "Si 1.11 -3.14 1.93", "Si 3.33 0.00 1.93", "Si 2.22 3.15 0.00", "Si -3.34 0.00 -1.92", "Si -3.34 0.00 1.92", "Si -1.11 3.15 -1.92", "Si -1.11 3.15 1.92"]}}, "run_times": ["r²SCAN relaxation of the host alone in the dipole's cell, with a search for lower electronic states, in our DFT code (576 atoms): 301 s on 32 vCPUs (AMD EPYC).", "a search of a defect's sites and shapes, with the learned potential PET-MAD, 2 runs (576 atoms): 250 to 286 s each on 16 vCPUs (AMD EPYC, Intel Xeon).", "r²SCAN relaxation of the defect in the dipole's cell, with a search for lower electronic states, in our DFT code, 13 runs (576 atoms): 47 to 146 s each on one H100.", "relaxations with a learned potential, and not DFT, 6 runs (576 atoms): 4 to 13 s each on one shared H100.", "r²SCAN relaxation of the host after the guest has left, in the dipole's cell, with a search for lower electronic states, in our DFT code, 2 runs (576 atoms): 29 to 30 s each on one H100.", "HSE06 single point of the defect in the dipole's cell, with a search for lower electronic states, in our DFT code, 2 runs (576 atoms): 58 to 87 s each on one H100.", "HSE06 single point of the host alone in the dipole's cell, with a search for lower electronic states, in our DFT code (576 atoms): 44 s on one H200.", "r²SCAN relaxation of carriers that the clean core traps, in the dipole's cell, with a search for lower electronic states, in our DFT code, 2 runs (576 atoms): 362 to 719 s each on 32 vCPUs (AMD EPYC).", "dielectric-dependent r²SCAN hybrid single point of the defect in the dipole's cell, with a search for lower electronic states, in our DFT code (576 atoms): 72 s on one H100.", "dielectric-dependent r²SCAN hybrid single point of the host alone in the dipole's cell, with a search for lower electronic states, in our DFT code (576 atoms): 59 s on one H200.", "r²SCAN relaxation of the host alone in the perfect supercell, with a search for lower electronic states, in our DFT code (576 atoms): 321 s on 32 vCPUs (AMD EPYC).", "r²SCAN relaxation of the defect in the perfect supercell, with a search for lower electronic states, in our DFT code, 6 runs (576 atoms): 45 to 220 s each on one H100.", "HSE06 single point of the defect in the perfect supercell, with a search for lower electronic states, in our DFT code, 2 runs (576 atoms): 59 to 275 s each on one H100.", "HSE06 single point of the host alone in the perfect supercell, with a search for lower electronic states, in our DFT code (576 atoms): 47 s on one H100.", "dielectric-dependent r²SCAN hybrid single point of the defect in the perfect supercell, with a search for lower electronic states, in our DFT code (576 atoms): 73 s on one H100.", "dielectric-dependent r²SCAN hybrid single point of the host alone in the perfect supercell, with a search for lower electronic states, in our DFT code (576 atoms): 56 s on one H200."]}